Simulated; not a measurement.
{"formula": "CaMg2(SO4)3", "space_group": "P6_3/m", "property": "band gap", "method": {"name": "HSE06, without phonons or spin–orbit coupling, but for the values that name the coupling", "program": "dft"}, "structure": {"cell": {"a": 8.323, "c": 7.381}, "sites": [["Ca", "2b", 0, 0, 0], ["Mg", "4f", "1/3", "2/3", 0.0484], ["S", "6h", 0.3624, 0.033, 0.25], ["O", "6h", 0.0441, 0.203, 0.25], ["O", "6h", 0.1254, 0.5235, 0.25], ["O", "12i", 0.1442, 0.7052, 0.5854]], "relaxed_in": "r²SCAN", "starting_structure": "a calculated one from the Materials Project"}, "values": {"band_gap_eV": 7.84, "gap_type": "indirect", "valence_top_at": "M", "conduction_bottom_at": "Γ", "least_direct_gap_eV": 7.94, "least_direct_gap_at": "Γ", "band_gap_with_spin_orbit_eV": 7.84}, "ground_state": {"method": "r²SCAN", "program": "dft", "energy_above_hull_meV_per_atom": 6, "band_gap_eV": 6.62, "magnetic_order": "none"}, "notes_on_the_results": {"notes": ["Spin–orbit coupling doesn't change the gap in r²SCAN on this structure, and so is taken not to change HSE06's."], "on_the_method": {"known_error": "In our tests on 19 crystals other than halides to which it gave over 6 eV, HSE06 missed the measured gap, mostly an edge of absorption, by 0.65 eV on average, and was usually too narrow."}}, "run_times": {"this_property": ["HSE06 single point with band energies (36 atoms, 3×3×3 k-mesh, bands at 1 k-point): 39 s on 16 vCPUs (AMD EPYC).", "r²SCAN+SOC single point with band energies (36 atoms, 3×3×3 k-mesh, with a search for the band edges over many further k-points): 20 s on 16 vCPUs (AMD EPYC).", "Together these used 16 vCPU-minutes.", "Of these, the runs added for a study of the band edges with spin–orbit coupling (methods run: r²SCAN+SOC) used 5.3 vCPU-minutes.", "A calculation may also rest on runs that weren't added for it."]}}